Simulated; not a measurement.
{"formula": "SrCa3Hf4O12", "space_group": "Pm", "property": "Bader charges", "method": {"name": "r²SCAN, with Bader's analysis of the density", "program": "our DFT code", "known_error": "In our tests on over 100 crystals, our DFT code's and VASP's mean charges of an element differed by 0.01 e in the median, and by about 0.3 e at most, in perchlorates, where our DFT code's match a calculation with all the electrons."}, "notes": ["A Bader charge is not an oxidation state: in a salt it's usually smaller, and in an alloy it also counts how the atoms share the space.", "Our own script averages the atoms' charges, and gives any maximum of the density on a bond between two like atoms of a non-metal or metalloid to those atoms.", "The values leave out spin–orbit coupling.", "The remaining notes are on the crystal's structure and ground state.", "The gap in r²SCAN is typically 20 to 30% too narrow, by our tests."], "values": {"mean_charges_e": {"Sr": 1.6, "Ca": 1.6, "Hf": 2.69, "O": -1.43}, "mean_basin_volumes_Å3": {"Sr": 15.6, "Ca": 11.9, "Hf": 9.8, "O": 14.0}}, "structure": {"cell": {"a": 5.61, "b": 8.022, "c": 5.752, "beta": 89.91}, "sites": [["Sr", "1a", -0.0015, 0, -0.0039], ["Ca", "1a", 0.4754, 0, 0.5063], ["Ca", "1b", 0.4986, 0.5, 0.415], ["Ca", "1b", 0.9782, 0.5, 0.9064], ["Hf", "2c", 0.4884, 0.2531, 0.9591], ["Hf", "2c", 0.9896, 0.2522, 0.4565], ["O", "1a", 0.5664, 0, 0.9201], ["O", "1a", 0.8894, 0, 0.4405], ["O", "1b", 0.0891, 0.5, 0.4894], ["O", "1b", 0.3858, 0.5, 1.0015], ["O", "2c", 0.1965, 0.2093, 0.7491], ["O", "2c", 0.2914, 0.1982, 0.2582], ["O", "2c", 0.6947, 0.3063, 0.6648], ["O", "2c", 0.7904, 0.3024, 0.1591]], "relaxed_in": "r²SCAN", "starting_structure": "a calculated one from the Materials Project"}, "ground_state": {"method": "r²SCAN", "program": "our DFT code", "energy_above_hull_meV_per_atom": 8, "magnetic_order": "none"}, "run_times": {"this_property": ["Our DFT code, r²SCAN single point with Bader charges (20 atoms, 150 k-points): 24 s on 16 vCPUs (AMD EPYC)."]}}